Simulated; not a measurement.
{"material": "amorphous SiO₂/largely crystalline HfO₂ with an oxide layer of 50% Nb and 50% Tl", "family": "dipole layers between amorphous silica and largely crystalline hafnia", "design": {"dopant": "Nb", "codopant": "Tl", "share": 50}, "added_cations_1e14_per_cm2": {"Nb": 3.63, "Tl": 3.63}, "method": "Learned potentials made this structure. NEP89 quenched the two films, and PET-MAD relaxed them, and then, with every mass set to 25 u, melted the middle of the stack at 5000 K, held it at 3200 K for 4.5 ps, cooled it to 1400 K in 9 ps and then to 100 K, and relaxed it. r²SCAN at 500 eV (PAW, Γ point, dipole correction) then relaxed it for up to 12 steps, towards 0.12 eV/Å. Atoms tagged 0 stayed where the potentials put them, and those tagged 2 moved as one body. The undoped stacks' and crystalline oxides' values were calculated beforehand in the DFT code, with the same PAW files. A threshold shift is the vacuum step of a blank, which is the same stack with a layer of HfO₂, less this stack's.", "check_against_measurements": "This method missed its check: for six elements, differences between mean shifts were 0.32 V off, where 0.25 was allowed and predicting no change gives 0.44. That supports a large change's direction, and not its size. The other quantities are unchecked. No measured shift was compared for Nb. No measured shift was compared for Tl.", "limits": "There is no silicon channel, gate metal or fixed charge, and the layer was put at the interface by hand. The potentials have no explicit long-range electrostatics. PET-MAD's energies favour large dipoles more than r²SCAN's do, so it probably exaggerates differences between layers. The slab's free faces can set its gap. The melt's height is fixed by an assumed volume for each oxide, which the added thickness mostly repeats.", "note": "This is one small glass. Its step scatters from glass to glass by 0.6 to 1.2 V, depending on the layer, so only the mean of many is a prediction. A state's shares are as the DFT code divides it among the atoms, and another division would give other shares.", "zero_of_the_shifts": "The blank only adds HfO₂ to HfO₂, which should shift nothing, yet its vacuum step lies 0.26 ± 0.05 V from that of the stack with no layer, for an unknown cause. So the zero of these shifts is unsure by about that much, and those from the blank were mostly more negative than the measured ones.", "threshold_shift_of_all_cells_V": {"mean": -0.577, "standard_error": 0.077, "cells": 125, "mean_from_the_stack_with_no_layer": -0.313}, "r2SCAN": {"vacuum_step_hafnia_less_silica_eV": -0.984, "slab_gap_eV": 3.065, "highest_filled_state_shares": {"Si": 0.02, "O": 0.56, "Hf": 0.01, "Nb": 0.01, "Tl": 0.39}, "lowest_empty_state_shares": {"Si": 0.01, "O": 0.34, "Hf": 0.01, "Nb": 0.64, "Tl": 0.01}, "threshold_shift_V": -0.617, "largest_force_left_eV_per_angstrom": 0.082, "dopants": {"Nb": {"effective_coordination_number": 4.7, "oxygen_bond_angstrom": 1.916, "share_of_its_oxygens_on_Si": 0.25, "share_of_its_oxygens_on_Hf": 0.44}, "Tl": {"effective_coordination_number": 3.8, "oxygen_bond_angstrom": 2.715, "share_of_its_oxygens_on_Si": 0.6, "share_of_its_oxygens_on_Hf": 0.27}}, "Si_O_Si_bridges": 45, "oxygens_on_one_Si": 6, "O_O_bonds": 0}, "structure_from_the_learned_potentials": {"cell_angstrom": [10.5, 10.5, 29.0], "elements": "Si Si Si Si O Si O O O O O O O O Si O Si O O O O Si Si O Si O Si Si O Si O Si O O Si O O Si Si O Si O O O Si O Si O O O O O O O O Si O O O Si O O O O O O Si O O O Si O O O O Hf Hf Hf O O Hf O Hf O Hf O O Hf O O Hf Hf O O Hf Hf O O Hf Hf O O O O Hf O O Hf O Hf O O Hf O O O O O O O Hf O O O O Hf Hf O O O O O Hf Hf O O O O O O O O Hf Hf O O Nb O O O O O Tl Tl O Nb Nb Tl O Tl O O O Nb", "tags": "10110101010010101001100110010000001010010001110011011111001011010101111012222222211112211112212111111122111221212121221211121121221112221212222211111111111111111111", "positions_angstrom": [[6.028, 1.197, 10.451], [0.029, 0.477, 6.026], [3.545, 2.207, 11.522], [1.368, 1.132, 9.702], [0.359, 4.674, 5.387], [10.088, 3.62, 10.494], [9.82, 3.483, 7.409], [1.224, 8.507, 11.812], [0.684, 6.24, 7.596], [7.389, 0.744, 11.207], [0.181, 1.954, 5.374], [3.672, 9.9, 7.678], [10.306, 7.468, 9.85], [10.15, 7.222, 5.398], [4.916, 3.693, 9.292], [7.643, 7.976, 5.476], [10.321, 6.107, 8.955], [6.54, 6.491, 7.274], [8.519, 3.264, 5.106], [5.47, 0.081, 9.412], [3.152, 9.598, 13.199], [5.299, 6.483, 8.286], [2.772, 0.63, 7.076], [3.338, 2.787, 13.009], [7.888, 9.672, 10.969], [7.267, 3.893, 7.328], [9.726, 9.904, 8.547], [2.644, 6.408, 13.336], [4.418, 3.445, 7.777], [9.18, 8.419, 5.902], [9.658, 9.838, 5.226], [4.358, 3.107, 6.207], [4.987, 6.878, 5.195], [2.139, 1.494, 8.305], [10.323, 5.311, 12.938], [1.559, 10.446, 6.234], [6.691, 8.741, 11.446], [0.732, 6.16, 5.966], [6.57, 6.749, 5.685], [5.143, 7.964, 8.928], [3.713, 6.039, 5.858], [9.44, 8.628, 7.521], [3.912, 6.239, 7.462], [6.088, 2.625, 9.671], [4.399, 9.399, 9.101], [3.415, 7.225, 12.139], [8.556, 4.02, 8.283], [9.779, 0.637, 7.47], [4.936, 1.364, 11.648], [9.719, 6.7, 12.273], [2.232, 6.563, 5.465], [0.331, 2.245, 10.184], [5.426, 5.26, 9.375], [9.266, 9.207, 11.721], [8.636, 3.387, 9.763], [10.268, 7.971, 11.411], [7.074, 5.351, 5.035], [8.817, 5.601, 8.606], [9.896, 3.981, 12.053], [9.993, 3.36, 5.797], [0.416, 4.878, 9.855], [2.431, 1.176, 10.94], [3.708, 4.437, 5.51], [0.567, 10.208, 9.463], [3.584, 1.677, 6.118], [3.749, 5.402, 13.917], [7.146, 3.866, 5.703], [3.763, 3.413, 10.419], [3.398, 9.22, 10.389], [8.386, 9.808, 9.42], [2.831, 8.744, 11.849], [5.812, 2.971, 5.473], [0.776, 0.257, 20.228], [0.747, 6.63, 23.912], [7.75, 6.63, 23.905], [4.25, 0.011, 22.434], [5.999, 2.675, 23.535], [7.749, 0.013, 22.436], [5.999, 4.146, 22.142], [9.501, 6.674, 21.949], [9.498, 2.675, 23.542], [7.727, 8.071, 20.155], [4.387, 9.457, 18.474], [2.416, 3.076, 18.127], [0.647, 9.456, 18.464], [6.0, 6.674, 21.949], [9.5, 4.146, 22.151], [4.209, 4.325, 18.571], [0.688, 8.044, 19.999], [4.34, 5.53, 20.239], [7.748, 9.551, 18.738], [7.75, 5.261, 22.432], [7.745, 3.823, 23.962], [2.433, 5.598, 18.453], [0.75, 5.263, 22.438], [7.868, 4.22, 18.59], [7.801, 2.744, 20.026], [9.442, 0.31, 18.307], [0.748, 4.35, 18.762], [2.455, 1.636, 19.82], [1.434, 5.495, 12.796], [2.165, 7.426, 14.497], [2.496, 1.426, 21.952], [2.498, 9.399, 22.151], [9.546, 1.658, 19.809], [5.787, 3.829, 14.628], [2.2, 0.58, 18.029], [0.747, 0.013, 22.438], [6.001, 1.423, 21.952], [6.036, 6.919, 19.786], [2.495, 6.677, 21.954], [7.724, 5.512, 20.219], [4.249, 5.262, 22.433], [7.802, 4.48, 16.53], [4.251, 6.628, 23.908], [6.002, 5.679, 18.114], [9.498, 9.397, 22.146], [4.25, 3.82, 23.96], [4.145, 0.254, 20.132], [6.0, 9.395, 22.145], [5.976, 1.734, 19.789], [7.762, 0.274, 20.326], [9.374, 8.328, 18.258], [0.749, 1.38, 23.913], [9.603, 5.583, 18.353], [9.474, 6.948, 19.835], [2.499, 2.675, 23.538], [9.754, 5.113, 14.397], [7.748, 9.072, 23.962], [0.746, 9.073, 23.963], [0.713, 5.548, 20.363], [2.539, 8.556, 18.497], [2.516, 7.038, 19.858], [2.498, 7.925, 23.539], [4.25, 9.07, 23.962], [0.749, 3.823, 23.965], [6.063, 0.353, 18.325], [7.749, 1.38, 23.912], [4.358, 8.049, 20.02], [4.248, 1.378, 23.907], [2.499, 4.148, 22.149], [9.498, 1.426, 21.955], [6.0, 7.924, 23.535], [9.498, 7.924, 23.535], [3.816, 9.39, 16.316], [2.054, 3.374, 15.468], [6.134, 5.182, 16.057], [1.757, 0.602, 15.152], [0.796, 2.834, 20.132], [6.095, 8.359, 18.222], [9.618, 3.089, 18.268], [4.255, 4.63, 16.482], [5.724, 9.953, 13.632], [9.148, 7.179, 15.603], [4.162, 1.923, 15.84], [3.901, 3.669, 14.643], [2.359, 9.22, 15.229], [6.417, 6.417, 12.132], [4.156, 2.793, 19.98], [9.163, 2.885, 15.06], [6.004, 3.214, 18.353], [0.967, 8.992, 16.424], [6.385, 6.673, 15.15], [2.46, 1.8, 16.41]]}, "structure_after_r2SCAN": {"cell_angstrom": [10.5, 10.5, 29.0], "elements": "Si Si Si Si O Si O O O O O O O O Si O Si O O O O Si Si O Si O Si Si O Si O Si O O Si O O Si Si O Si O O O Si O Si O O O O O O O O Si O O O Si O O O O O O Si O O O Si O O O O Hf Hf Hf O O Hf O Hf O Hf O O Hf O O Hf Hf O O Hf Hf O O Hf Hf O O O O Hf O O Hf O Hf O O Hf O O O O O O O Hf O O O O Hf Hf O O O O O Hf Hf O O O O O O O O Hf Hf O O Nb O O O O O Tl Tl O Nb Nb Tl O Tl O O O Nb", "tags": "10110101010010101001100110010000001010010001110011011111001011010101111012222222211112211112212111111122111221212121221211121121221112221212222211111111111111111111", "positions_angstrom": [[6.094, 1.179, 10.408], [0.029, 0.477, 6.026], [3.572, 2.126, 11.445], [1.37, 1.094, 9.686], [0.359, 4.674, 5.387], [10.106, 3.583, 10.469], [9.82, 3.483, 7.409], [1.344, 8.498, 11.758], [0.684, 6.24, 7.596], [7.449, 0.74, 11.19], [0.181, 1.954, 5.374], [3.672, 9.9, 7.678], [10.338, 7.43, 9.858], [10.15, 7.222, 5.398], [4.94, 3.681, 9.281], [7.643, 7.976, 5.476], [10.332, 6.082, 8.952], [6.54, 6.491, 7.274], [8.519, 3.264, 5.106], [5.569, 0.07, 9.34], [3.377, 9.43, 13.092], [5.299, 6.483, 8.286], [2.772, 0.63, 7.076], [3.313, 2.659, 12.926], [7.952, 9.657, 10.996], [7.267, 3.893, 7.328], [9.726, 9.904, 8.547], [2.852, 6.222, 13.062], [4.418, 3.445, 7.777], [9.18, 8.419, 5.902], [9.658, 9.838, 5.226], [4.358, 3.107, 6.207], [4.987, 6.878, 5.195], [2.139, 1.494, 8.305], [10.548, 5.251, 12.865], [1.559, 10.446, 6.234], [6.765, 8.735, 11.492], [0.732, 6.16, 5.966], [6.57, 6.749, 5.685], [5.197, 7.973, 8.896], [3.713, 6.039, 5.858], [9.44, 8.628, 7.521], [3.912, 6.239, 7.462], [6.127, 2.621, 9.647], [4.47, 9.411, 9.048], [3.535, 7.11, 11.87], [8.556, 4.02, 8.283], [9.779, 0.637, 7.47], [4.968, 1.297, 11.571], [9.915, 6.682, 12.32], [2.232, 6.563, 5.465], [0.324, 2.192, 10.184], [5.429, 5.253, 9.368], [9.354, 9.18, 11.717], [8.646, 3.372, 9.755], [10.375, 7.956, 11.409], [7.074, 5.351, 5.035], [8.817, 5.601, 8.606], [9.937, 3.965, 12.027], [9.993, 3.36, 5.797], [0.429, 4.827, 9.807], [2.445, 1.102, 10.899], [3.708, 4.437, 5.51], [0.583, 10.17, 9.436], [3.584, 1.677, 6.118], [3.98, 5.237, 13.634], [7.146, 3.866, 5.703], [3.778, 3.358, 10.379], [3.464, 9.237, 10.31], [8.411, 9.787, 9.437], [2.965, 8.649, 11.73], [5.812, 2.971, 5.473], [1.08, -0.053, 19.934], [1.045, 6.307, 23.612], [8.049, 6.306, 23.605], [4.548, -0.312, 22.134], [6.297, 2.352, 23.235], [8.048, -0.31, 22.136], [6.298, 3.823, 21.842], [9.8, 6.351, 21.649], [9.797, 2.352, 23.241], [8.02, 7.761, 19.87], [4.672, 9.141, 18.203], [2.762, 2.756, 17.896], [0.94, 9.132, 18.212], [6.299, 6.35, 21.649], [9.798, 3.823, 21.851], [4.52, 4.006, 18.321], [0.984, 7.718, 19.722], [4.644, 5.221, 19.949], [8.038, 9.228, 18.452], [8.048, 4.938, 22.132], [8.044, 3.5, 23.662], [2.736, 5.279, 18.163], [1.048, 4.94, 22.137], [8.173, 3.899, 18.286], [8.104, 2.432, 19.712], [9.74, -0.014, 18.02], [1.052, 4.033, 18.452], [2.769, 1.332, 19.549], [1.63, 5.338, 12.498], [2.368, 7.198, 14.256], [2.794, 1.103, 21.652], [2.796, 9.076, 21.851], [9.849, 1.343, 19.505], [5.959, 3.604, 14.329], [2.546, 0.27, 17.762], [1.046, -0.31, 22.138], [6.299, 1.1, 21.652], [6.337, 6.611, 19.495], [2.794, 6.354, 21.654], [8.025, 5.194, 19.92], [4.548, 4.938, 22.133], [8.08, 4.122, 16.223], [4.549, 6.305, 23.607], [6.325, 5.354, 17.832], [9.797, 9.074, 21.846], [4.548, 3.498, 23.66], [4.45, -0.06, 19.849], [6.298, 9.072, 21.845], [6.28, 1.413, 19.493], [8.054, -0.037, 20.024], [9.67, 8.0, 17.989], [1.047, 1.057, 23.612], [9.895, 5.256, 18.053], [9.768, 6.615, 19.542], [2.797, 2.352, 23.238], [10.2, 5.035, 14.386], [8.046, 8.748, 23.662], [1.044, 8.75, 23.663], [1.007, 5.223, 20.055], [2.832, 8.224, 18.206], [2.812, 6.714, 19.563], [2.796, 7.602, 23.239], [4.548, 8.747, 23.661], [1.048, 3.5, 23.665], [6.351, 0.035, 18.031], [8.048, 1.057, 23.611], [4.654, 7.735, 19.734], [4.547, 1.056, 23.606], [2.798, 3.824, 21.848], [9.797, 1.103, 21.655], [6.298, 7.6, 23.235], [9.796, 7.601, 23.235], [4.098, 9.132, 16.046], [2.258, 3.157, 15.364], [6.443, 4.886, 15.779], [1.951, 0.344, 14.943], [1.091, 2.523, 19.827], [6.384, 8.038, 17.929], [9.926, 2.757, 17.95], [4.521, 4.417, 16.234], [5.856, 10.096, 13.7], [9.405, 7.137, 15.373], [4.398, 1.683, 15.509], [4.072, 3.532, 14.474], [2.602, 8.968, 15.013], [6.587, 6.366, 12.067], [4.478, 2.485, 19.732], [9.701, 2.706, 14.844], [6.29, 2.885, 18.051], [1.194, 8.708, 16.182], [6.711, 6.393, 14.911], [2.723, 1.518, 16.163]]}, "run_times": ["melt and quench of 2 cells with the learned potential PET-MAD, 64 runs (164 atoms): 2,164 to 11,485 s each on 4 vCPUs (AMD EPYC, Intel Xeon).", "r²SCAN relaxation, 126 runs (164 atoms): 118 to 1,470 s each on 16 vCPUs (AMD EPYC, Intel Xeon).", "HSE06 single point, 4 runs (164 atoms): 446 to 1,003 s each on 16 vCPUs (AMD EPYC, Intel Xeon)."]}